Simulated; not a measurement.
{"fragment": "CO2", "formula": "CO2", "face": "HfN(100)", "about": "Part of a network of reactions for the thermal atomic layer deposition of HfN on itself. The slab was cut from the crystal at rev-vdW-DF2's lattice (a = 4.529 Å), and is 6.9 Å thick, with its lowest 50% of atoms held and Hf and N outermost. In rev-vdW-DF2 it had the lowest surface energy of 6 endings with the film's own formula, of 6 low-index faces that aren't polar, each in its smallest cell. In rev-vdW-DF2's tests of this slab with Cl, CO and an adatom, a finer k-mesh than the energies' moved an energy of adsorption by up to 0.02 eV (1.1%), a wider cell (where the site was the same) by 0.01 eV (0.6%), and more held layers by 0.07 eV (3.0%), where the percentages are of those energies' mean size. Its low work function can bring the program's warning of density in the vacuum, but 7.5 Å more vacuum moved the energies of NH₃, NH₂ and Br by at most 0.001 eV (0.1% of their binding). Vibrations are taken on a rigid slab, so by the reduced mass the stretch of a bond to one of its N, other than H's, can be a quarter or more too low.", "method": "Plane-wave PAW DFT. rev-vdW-DF2 made the structures and vibrations, from starts that learned potentials proposed, and r²SCAN+rVV10, optB88-vdW and RPBE are single points on those structures. optB88-vdW is close kin to rev-vdW-DF2, so their agreement shows little, and RPBE has no dispersion, so it binds large fragments too weakly. A star marks what is adsorbed. Each fragment is alone in its cell on a clean face, where a film that grows is crowded and rough. Energies are electronic, with no zero-point energy unless they say so. The slab is Hf40N40, with its lowest 40 atoms held, in a cell of 1.03 nm² by 22.5 Å, with a dipole correction. Its k-mesh is 2×2 shifted for structures and 3×3 for energies, which are extrapolated from a Gaussian smearing of 0.2 eV. Each energy had a search for lower electronic states. rev-vdW-DF2's also tested for a magnet, and the other methods have spin only where it found one. Free molecules and solids were relaxed in rev-vdW-DF2 too, in cells and meshes of their own, and each method has one cutoff for them and the slab. Atoms count as bonded within 1.22 times the sum of their covalent radii plus 0.1 Å, and hollows of different stacking aren't told apart. Wavenumbers are with the slab held still, so by the reduced mass the stretch of a bond to one of its atoms is too low, by up to about half where that atom is much the lighter.", "search": "The learned potential PET-MAD relaxed 112 starts, which were made by docking it at random sites. It then tried 64 changes to the lowest. Another learned potential relaxed 144 more starts. DFT relaxed 4 of the proposed structures.", "known_errors": ["Against 9 binding energies of H, O and small molecules on Ru, Rh and Ir, derived from measurements, the mean absolute error was 0.33 eV (29% of the mean size) in rev-vdW-DF2, 0.49 (43%) in r²SCAN+rVV10, 0.33 (29%) in optB88-vdW and 0.29 (25%) in RPBE. In rev-vdW-DF2, all of them were too strong. RPBE's error is mostly that of NH₃ and two alkanes, which it binds too weakly or not at all. In rev-vdW-DF2, 7 differences between them of over 0.2 eV (0.61 on average) were 25% off, and 100% had the right sign. So rev-vdW-DF2 missed our pass mark (0.2 eV and 25%, with differences under 50% off and 85% right in sign). Trends between faces are barely tested. No measured case had a halogen, a precursor or a large ligand, or was on Mo or a compound.", "A random 75 early fragments were searched again, about three times as hard and from another seed. In rev-vdW-DF2 that found a state over 0.1 eV lower (3% of a mean formation energy) in 6 of them, by at most 0.8 eV. The larger ones among them had had about 50 to 65 starts on PET-MAD, where later ones have 112."], "adsorption_energy_eV": {"reaction": "CO2(g) → CO2*", "rev-vdW-DF2": -1.69, "r²SCAN+rVV10": -2.14, "optB88-vdW": -1.83, "RPBE": -1.07, "range": "1.07 eV, 64% of their mean size (0.45 eV without RPBE)", "signs": "agree"}, "formation_energy_eV": {"reaction": "2 H2O(g) + CH4(g) → CO2* + 4 H2(g)", "rev-vdW-DF2": 0.29, "r²SCAN+rVV10": 0.18, "optB88-vdW": 0.04, "RPBE": 0.95, "range": "0.91 eV, 249% of their mean size (0.25 eV without RPBE)", "signs": "agree"}, "desorption": {"about": "Whole, by detailed balance with an ideal gas, assuming that every collision sticks with no barrier, on 15 sites a nm². It may react sooner. The adsorbate's atoms vibrate harmonically on a rigid slab, with imaginary modes and those under 50 cm⁻¹ raised to that, which understates the entropy of what is loosely bound.", "°C": [200, 300, 400], "rev-vdW-DF2_zero_point_change_on_adsorbing_eV": 0.0, "free_energy_of_adsorption_at_10_Pa_eV": {"rev-vdW-DF2": [-0.54, -0.3, -0.06], "r²SCAN+rVV10": [-0.99, -0.75, -0.51], "optB88-vdW": [-0.67, -0.43, -0.2], "RPBE": [0.08, 0.32, 0.56]}, "log10_rate_constant_per_s": {"rev-vdW-DF2": [-1.7, 1.4, 3.5], "r²SCAN+rVV10": [-6.4, -2.5, 0.2], "optB88-vdW": [-3.1, 0.2, 2.5], "RPBE": [5.0, 6.9, 8.2], "range": [11.4, 9.4, 8.0], "range_without_RPBE": [4.7, 3.9, 3.3]}}, "in_rev-vdW-DF2": {"bonded": "O to 1 Hf (×2); C to 2 Hf", "bonds_to_the_slab_Å": {"O1–Hf(s)": [2.27], "C2–Hf(s)": [2.29, 2.29], "O3–Hf(s)": [2.27]}, "own_bonds_Å": {"O1–C2": 1.27, "C2–O3": 1.27}, "bader_charge_e": -1.16, "bader_charges_e": {"O1": -1.17, "C2": 1.17, "O3": -1.17}, "work_function_eV": {"clean": 2.87, "with_it": 3.6}, "d_band_centre_of_the_bonded_atoms_when_clean_eV": 1.44, "largest_move_of_a_slab_atom_Å": 0.24, "wavenumbers_cm-1": "82 141 179 273 326 542 718 1215 1530", "poses_and_their_eV_above_it_on_the_structures_mesh": [["O to 1 Hf (×2); C to 2 Hf", 0.0], ["O to 1 Hf; C to 1 Hf", 0.2], ["O to 1 Hf (×2)", 0.3]], "structure_Å": "O1 0.00 0.00 2.32; C2 0.37 -1.10 1.80; O3 0.73 -2.21 2.32; Hf(s) -0.10 0.34 0.08; Hf(s) 0.86 -2.54 0.08"}, "run_times": ["a search for a fragment's poses with the learned potential PET-MAD (83 atoms): 610 s on 16 vCPUs (Intel Xeon).", "relaxations with a learned potential, and not DFT (83 atoms): 19 s on one shared H100.", "rev-vdW-DF2 relaxation of a slab, 5 runs (80 to 83 atoms): 41 to 252 s each on 16 vCPUs (AMD EPYC, Intel Xeon).", "rev-vdW-DF2 single point on a slab, with a search for lower electronic states, 3 runs (80 to 83 atoms): 29 to 457 s each on 16 vCPUs (AMD EPYC).", "r²SCAN+rVV10 single point on a slab, with a search for lower electronic states, 2 runs (80 to 83 atoms): 154 to 399 s each on 16 vCPUs (AMD EPYC, Intel Xeon).", "optB88-vdW single point on a slab, with a search for lower electronic states, 2 runs (80 to 83 atoms): 104 to 164 s each on 16 vCPUs (Intel Xeon).", "RPBE single point on a slab, with a search for lower electronic states, 2 runs (80 to 83 atoms): 51 to 176 s each on 16 vCPUs (AMD EPYC, Intel Xeon).", "rev-vdW-DF2 force constants of an adsorbate by finite differences in the DFT code (83 atoms): 462 s on 16 vCPUs (AMD EPYC)."]}